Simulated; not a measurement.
{"formula": "AgGaO2", "space_group": "R-3m", "property": "relaxed structure and ground state", "method": {"name": "r²SCAN+D4", "program": "dft", "in_general": "The crystal is relaxed with density functional theory in a plane-wave PAW code, using r²SCAN+D4, with spin. That is r²SCAN, a meta-GGA functional, with the D4 correction for dispersion forces. DFT starts from a learned potential's guess (PET-MAD or PET-OMat) where that lies near the starting structure, and from the starting structure too where the guess goes far. A few collinear magnetic orders are tried wherever a moment survives, and the relaxation keeps the starting symmetry unless such an order lowers it. All this is at 0 K, for perfectly ordered crystals, without zero-point energy, spin–orbit coupling or a Hubbard U. D4 adds an attraction between pairs of atoms, whose strength goes by their elements, their numbers of neighbours and their estimated charges, and a term for triples. For many elements the pairs' strength can change abruptly with the number of neighbours, which put steps of up to 40 meV per atom in the energies of their measured crystals as we scaled the cells. Such steps turned up with Be, Na, Mg, K, Ca, Cr, Mn, Fe, Co, Ni, Rb, Sr, Tc, Ru, Pd, In, Sn, Cs, Ba, Eu, Re, Os, Tl and Pb, though seldom with some of them. Smaller ones, of up to about 7 meV per atom, also turned up with some of the other elements, most often Mo and W."}, "values": {"volume_Å3_per_atom": 11.84, "density_g_per_cm3": 7.35, "formation_energy_eV_per_atom": -1.464, "band_gap_eV": 1.12, "least_direct_gap_eV": 2.36, "magnetic_order": "none"}, "structure": {"cell": {"a": 2.972, "c": 18.586}, "sites": [["Ag", "3a", 0, 0, 0], ["Ga", "3b", 0, 0, 0.5], ["O", "6c", 0, 0, 0.1127]], "relaxed_in": "r²SCAN+D4", "starting_structure": "a calculated one from the Open Quantum Materials Database", "before_relaxation": {"space_group": "R-3m", "cell": {"a": 2.991, "c": 18.741}, "sites": [["Ag", "3a", 0, 0, 0], ["Ga", "3b", 0, 0, 0.5], ["O", "6c", 0, 0, 0.1125]]}}, "notes_on_the_results": {"notes": ["Relaxed AgGaO₂: space group R-3m, 4 atoms in the primitive cell, 11.84 Å³ per atom, 7.35 g/cm³", "Neighbours: Ag has 2 O at 2.09 Å (180° apart) and 6 Ag at 2.97 Å. Ga has 6 O at 1.99 Å [GaO₆ octahedron, angles 83 to 97°]. O has 3 Ga at 1.99 Å and 1 Ag at 2.09 Å. The shortest Ga–Ga distance is 2.97 Å and Ag–Ga 3.54 Å.", "Formation energy: −1.464 eV per atom, from fcc Ag (space group Fm-3m), α-Ga (space group Cmce) and O₂ molecules.", "Magnetism: no moments. No lower state came from starting with parallel or opposed spins.", "Band gap (r²SCAN+D4): 1.12 eV, indirect, from the zone-boundary point k = (0, 0.5, 1) to Γ. The least direct gap is 2.36 eV, at Γ. Here k is in the reciprocal axes of the conventional cell."]}, "run_times": {"this_calculation": ["r²SCAN+D4 single point, 5 runs: from 5 s (4 atoms, 200 k-points, light settings) to 8 s (8 atoms, 100 k-points, spin-polarised, light settings) on 4 vCPUs (Intel Xeon), summing to 32 s.", "r²SCAN+D4 relaxation (4 atoms, 256 k-points, 6 steps): 8 s on 4 vCPUs (Intel Xeon).", "r²SCAN+D4 single point with band energies, 2 runs (4 atoms, 256 k-points): 7 s (bands at 150 k-points) and 7 s (bands at 21 k-points) on 4 vCPUs (Intel Xeon).", "Together these used 3.6 vCPU-minutes."]}}